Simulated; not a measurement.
{"formula": "Ga7AlAs8", "space_group": "F-43m", "property": "a dopant's or impurity's charge states, levels and formation energy", "of": {"defect": "Br on As's site", "site": ["As", "16e", 0.875, 0.875, 0.875]}, "series": ["Guests on As's site in Ga7AlAs8 (F-43m)", "Br on As's site in different crystals"], "results": {"r²SCAN": {"method": {"name": "r²SCAN supercell at one k-point, searched from several starting structures in PBEsol, corrected for its size, and set against HSE06's band edges, with the energies of the states that are stable or nearly so from a larger supercell of 128 atoms at four k-points", "program": "VASP 6.6.1 for the supercells and the alignment of the band edges, and our DFT code for the host's permittivities, gap in HSE06 and competing phases, with our own scripts for the search, the relaxations and the size correction", "known_error": "As it's run here, against 16 measured levels of s and p elements on a site (12 in Si or Ge), this method was 0.09 eV off on average, or 7% of the gap (34% at worst), where guessing mid-gap is 31% off. That passed our mark. It gave no value for 2 more. The tests of the method as it's run here weren't blind: the calculation, and our rules for which values count, were refined after results on those cases had been seen, though nothing was fitted to them. Formation energies were checked only for 8 interstitial 3d metals in Si, and were 0.43 eV (16%) from measured ones on average, and mostly too low.", "formation_energies": "They are VASP's, all lowered by 0.03 eV, which is our DFT code's difference from it on single points at a charge of +2, each with its own elements. That is because VASP's PAW files here are lighter."}, "values": {"host_band_gap_in_HSE06_eV": 1.48, "stable_charges": [2, 1, 0], "further_charges_may_be_stable": true, "transition_levels": [{"charges": "+2/+1", "rests_on": "a hydrogen-like model with r²SCAN's band mass", "above_valence_band_eV": 1.46, "below_conduction_band_eV": 0.03, "kind": "shallow donor"}, {"charges": "+1/0", "rests_on": "a hydrogen-like model with r²SCAN's band mass", "above_valence_band_eV": 1.48, "below_conduction_band_eV": 0.01, "kind": "shallow donor"}], "formation_energy_with_fermi_level_at_valence_band_top_eV": {"+2": 0.4, "+1": 1.86, "0": 3.33}, "formation_energy_with_fermi_level_in_mid_gap_eV": 1.88, "growth_for_these_energies": {"favours_the_defect": "most", "chemical_potentials_from_elements_at_0_K_eV": {"Br": -1.56, "As": -0.9}, "in_equilibrium_with": ["elemental Ga", "solid GaAs from the Materials Project", "solid AlAs from the Materials Project", "solid AlBr₃ from the Materials Project"]}}, "bader_charges": {"method": "Bader's partition of r²SCAN's density in our DFT code, on VASP's structures and spins, in units of e. They are usually much smaller than formal charges.", "by_the_cell's_charge": {"+2": {"guest": -0.57, "atom_that_it_replaces": -0.77, "nearest_neighbours": [{"element": "Ga", "count": 4, "mean_charge": 0.82, "in_the_perfect_crystal": 0.77}]}}}, "second_code": {"method": "Our DFT code repeated the stable states in r²SCAN as single points on VASP's structures and spins, with its own PAW files and its own energies of the elements. It then searched each for a lower electronic state, with the spin free and the atoms held. The structures, the band edges, any change in a larger supercell and any hydrogen-like estimate are taken from the first calculation, so those aren't checked.", "formation_energy_from_the_elements_in_mid_gap": {"VASP_eV": 1.26, "dft_eV": 1.23, "difference_as_percent": -2.6}, "search_by_charge": {"+2": "It found no state more than 0.05 eV lower."}}}, "HSE06": {"method": {"name": "HSE06 supercell at one k-point, with the atoms relaxed from where r²SCAN left them after a search in PBEsol, and corrected for its size, with r²SCAN's changes of energy in a larger supercell of 128 atoms at four k-points", "program": "Our DFT code, after the semilocal runs in VASP 6.6.1, with our own scripts for the search, the relaxations and the size correction", "known_error": "As it's run here, against 18 measured levels of s and p elements on a site (13 in Si or Ge), this method was 0.08 eV off on average, or 9% of the gap (36% at worst), and mostly too high, where guessing mid-gap is 32% off. That passed our mark. The tests of the method as it's run here weren't blind: the calculation, and our rules for which values count, were refined after results on those cases had been seen, though nothing was fitted to them."}, "values": {"host_band_gap_eV": 1.48, "stable_charges": [2, 1, 0], "further_charges_may_be_stable": true, "transition_levels": [{"charges": "+2/+1", "above_valence_band_eV": 1.36, "below_conduction_band_eV": 0.13, "doubt": "One of its states may have a widely spread carrier, so it is less sure"}, {"charges": "+1/0", "above_valence_band_eV": null, "below_conduction_band_eV": null}]}}, "DD-RSH-CAM": {"method": {"name": "DD-RSH-CAM supercell at one k-point, with the atoms relaxed from where r²SCAN left them after a search in PBEsol, and corrected for its size, with r²SCAN's changes of energy in a larger supercell of 128 atoms at four k-points", "program": "Our DFT code, after the semilocal runs in VASP 6.6.1, with our own scripts for the search, the relaxations and the size correction", "known_error": "As it's run here, against 16 measured levels of s and p elements on a site (13 in Si or Ge), this method was 0.10 eV off on average, or 10% of the gap (42% at worst), and mostly too high, where guessing mid-gap is 31% off. That passed our mark. It gave no value for 2 more. The tests of the method as it's run here weren't blind: the calculation, and our rules for which values count, were refined after results on those cases had been seen, though nothing was fitted to them."}, "values": {"host_band_gap_eV": 1.71, "stable_charges": [2, 1, 0], "further_charges_may_be_stable": true, "transition_levels": [{"charges": "+2/+1", "above_valence_band_eV": 1.36, "below_conduction_band_eV": 0.35, "doubt": "One of its states may have a widely spread carrier, so it is less sure"}, {"charges": "+1/0", "above_valence_band_eV": null, "below_conduction_band_eV": null}]}}}, "agreement": "The functionals r²SCAN, HSE06 and DD-RSH-CAM agree that this defect can turn positive (a donor level), and that it is stable at a charge of +2, +1 and 0. A level counts here however deep it is, and needn't dope the crystal. Further charges may be stable in each. The one level that can be compared is (+2/+1): r²SCAN, HSE06 and DD-RSH-CAM put it 99%, 92% and 80% of the way up their gaps, and differ by 19% of the gap. In r²SCAN it is taken as shallow, with a hydrogen-like model's depth. Levels that aren't settled in HSE06 and DD-RSH-CAM are left out of this comparison, and may differ more. These results aren't independent: the hybrids start from r²SCAN's structures and spins, or from each other's, and try no other charge, and r²SCAN takes HSE06's band edges.", "formation_energy_from_the_elements_in_mid_gap": {"about": "The guest comes from its element at 0 K, and any atom that it replaces returns to its own, so no compound limits their chemical potentials. The Fermi level is in the middle of HSE06's gap, and each method has its own lowest charge there. The elements have r²SCAN's structures and magnetic orders in each method, but for weak moments and moves worth under 0.05 eV, and any change that r²SCAN found in a larger supercell is added in each. Unless it's noted otherwise, the r²SCAN and rev-vdW-DF2 values are VASP's, shifted by our DFT code's difference from it on single points in r²SCAN. The HSE06 value comes from the same code and supercells as its levels, with no dispersion forces. The rev-vdW-DF2 value comes from single points in VASP on r²SCAN's structures and spins, at each charge within 0.5 eV of the lowest in r²SCAN. HSE06's and rev-vdW-DF2's formation energies haven't been checked against measurements.", "r²SCAN": {"program": "VASP, shifted towards our DFT code", "charge": 2, "energy_eV": 1.23}, "HSE06": {"program": "our DFT code", "charge": 2, "energy_eV": 1.13, "by_charge_with_fermi_level_at_valence_band_top_eV": {"+2": -0.35, "+1": 1.01}}, "rev-vdW-DF2": {"program": "VASP, shifted towards our DFT code", "charge": 2, "energy_eV": 1.15}, "agreement": {"on_the_sign": "they agree", "spread_eV": 0.1, "spread_as_percent_of_the_mean_size": 9}}, "explaining_quantities": {"about": "These are for the first supercell, and the charges that came out stable, except those whose energy is only an estimate. Each functional relaxes from the last one's structure, and stops once it's predicted to gain under 8 meV more (16 in r²SCAN, after its first step), so distances may be a few hundredths of an Å off its own minimum, or still the last one's. One k-point can split bonds that should be equal, by as much as 6% for a soft centre in a narrow gap, and so a splitting of that size doesn't show a real distortion. A guest's move off its site may be false too. Orbitals are Kohn–Sham ones at the supercell's one k-point, which misses the band edges, and count from that functional's own valence-band top with no correction for the cell's charge, so they aren't transition levels. The nearest atoms needn't all be bonded.", "host_band_edges_on_r²SCAN's_structure_with_the_mean_potentials_aligned": {"r²SCAN": {"valence_band_top_eV": 0.0, "conduction_band_bottom_eV": 1.06}, "HSE06": {"valence_band_top_eV": -0.17, "conduction_band_bottom_eV": 1.31}}, "host_static_permittivity_in_r²SCAN_principal_values": [13.1, 13.1, 13.1], "r²SCAN": {"moments_and_shares": "within VASP's atomic spheres", "nearest_atoms_of_the_replaced_atom_Å": {"Ga": [2.45, 2.46, 2.46, 2.46]}, "by_charge": {"+2": {"no_atom_moved_in_this_functional": true, "nearest_atoms_Å": {"Ga": [2.71, 2.75, 2.77, 2.78]}, "guest_off_its_site_Å": 0.04, "largest_move_of_a_host_atom_Å": 0.31, "the_cell's_moment_μB": 0, "highest_filled_orbital": {"eV": -0.34, "percent_on_the_guest": 1}, "lowest_empty_orbital": {"eV": 1.34, "percent_on_the_guest": 4}}}}, "HSE06": {"moments_and_shares": "Hirshfeld's and Voronoi's, in our DFT code", "nearest_atoms_of_the_replaced_atom_Å": {"Ga": [2.45, 2.46, 2.46, 2.46]}, "by_charge": {"+2": {"nearest_atoms_Å": {"Ga": [2.73, 2.78, 2.8, 2.8]}, "guest_off_its_site_Å": 0.04, "largest_move_of_a_host_atom_Å": 0.33, "the_cell's_moment_μB": 0, "highest_filled_orbital": {"eV": -0.38, "percent_on_the_guest": 1}, "lowest_empty_orbital": {"eV": 1.75, "percent_on_the_guest": 5}}, "+1": {"nearest_atoms_Å": {"Ga": [2.73, 2.74, 2.75, 2.75]}, "guest_off_its_site_Å": 0.05, "largest_move_of_a_host_atom_Å": 0.32, "the_cell's_moment_μB": 1, "moment_on_the_guest_μB": 0.06, "highest_filled_orbital": {"eV": 1.47, "percent_on_the_guest": 6}, "lowest_empty_orbital": {"eV": 1.81, "percent_on_the_guest": 4}}}}, "DD-RSH-CAM": {"moments_and_shares": "Hirshfeld's and Voronoi's, in our DFT code", "nearest_atoms_of_the_replaced_atom_Å": {"Ga": [2.46, 2.46, 2.46, 2.46]}, "by_charge": {"+2": {"no_atom_moved_in_this_functional": true, "nearest_atoms_Å": {"Ga": [2.72, 2.75, 2.77, 2.78]}, "guest_off_its_site_Å": 0.04, "largest_move_of_a_host_atom_Å": 0.31, "the_cell's_moment_μB": 0, "highest_filled_orbital": {"eV": -0.37, "percent_on_the_guest": 1}, "lowest_empty_orbital": {"eV": 1.8, "percent_on_the_guest": 6}}, "+1": {"nearest_atoms_Å": {"Ga": [2.72, 2.74, 2.74, 2.75]}, "guest_off_its_site_Å": 0.05, "largest_move_of_a_host_atom_Å": 0.31, "the_cell's_moment_μB": 1, "moment_on_the_guest_μB": 0.07, "highest_filled_orbital": {"eV": 1.44, "percent_on_the_guest": 6}, "lowest_empty_orbital": {"eV": 1.89, "percent_on_the_guest": 5}}}}}, "structure": {"host": {"relaxed_in": "r²SCAN", "relaxed_by": "our DFT code", "cell": {"a": 11.34}, "sites": [["Ga", "4a", 0, 0, 0], ["Ga", "24g", 0.0002, 0.25, 0.25], ["Al", "4b", 0.5, 0.5, 0.5], ["As", "16e", 0.3751, 0.3751, 0.3751], ["As", "16e", 0.875, 0.875, 0.875]], "starting_structure": "an ordered model of a disordered alloy, made by putting other elements into a structure from the Materials Project or the Crystallography Open Database and relaxing it with the learned potential PET-OMat"}, "defect_in_r²SCAN": {"supercell_vectors_Å": [[0.0, 11.34, 0.0], [-11.34, 0.0, 0.0], [0.0, 0.0, 11.34]], "the_16_nearest_atoms_from_the_guest_by_charge_Å": {"+2": [["Ga", -1.57, -1.56, 1.57], ["Ga", 1.62, -1.55, -1.6], ["Ga", -1.56, 1.63, -1.61], ["Ga", 1.62, 1.63, 1.57], ["As", 0.05, -2.83, 2.84], ["As", -2.83, 0.05, 2.84], ["As", -2.84, -2.84, -0.04], ["As", -0.01, -2.82, -2.87], ["As", 2.87, -2.83, 0.02], ["As", -2.83, 0.0, -2.87], ["As", -2.84, 2.87, 0.02], ["As", 2.88, 0.0, 2.84], ["As", -0.01, 2.88, 2.84], ["As", 2.89, 0.07, -2.87], ["As", 0.07, 2.89, -2.87], ["As", 2.88, 2.89, -0.06]]}}}, "notes": {"on all the methods": ["Charges from +2 to 0 were calculated, in a supercell of 64 atoms whose images lie 11.3 Å apart. There, at one mean-value k-point, away from Γ, VASP relaxed 26 defect structures with PBEsol, and then, with r²SCAN, the best at each charge that the defect held. A relaxation stops, often at its first step in the second functional, once it is predicted to gain under 4 meV more in the first or 8 meV in the second (16 after its first step), and that gain is counted. One that runs out of steps may have up to 50 meV left. The size correction (after Kumagai and Oba) uses a static permittivity of 13.1. Of the structures in PBEsol, 4 began from random distortions on the reported site, at a charge of +2. Where PBEsol left other forms near the best there, the lowest few were relaxed in r²SCAN too. That stage found no clearly lower state that is counted. Each of two sites of As had its own search through the charges. The numbers here are for the site As2, on which the defect costs least in r²SCAN, to within 0.05 eV, at a charge of +2.", "The levels on the other site are only for information, and are from r²SCAN's energies in the first supercell, counted from HSE06's valence-band top. On As1 it costs 0.07 eV more in mid-gap, and has (+2/+1) shallow, about 0.026 eV from the conduction-band bottom by a hydrogen-like model; (+1/0) shallow, under 0.01 eV from the conduction-band bottom by a hydrogen-like model.", "Only the nearest neighbours are listed, so longer bonds may be left out.", "An element's sites are numbered in the order in which the structure lists them.", "Every value leaves out spin–orbit coupling, which in r²SCAN narrows the host's gap by 0.10 eV (10%).", "The host was relaxed with its symmetry kept. On a coarser k-mesh that both codes took, VASP's gap with the supercell's PAW files differs from our DFT code's in HSE06 by −0.015 eV (−1.0%), and in DD-RSH-CAM by −0.066 eV (−3.8%). The conduction-band bottom is set by our DFT code's gap, so depths below it from VASP's cells would change by as much against VASP's own.", "DD-RSH-CAM's share of exact exchange comes from the electronic permittivity in r²SCAN, and wasn't made self-consistent. Fitted to the screening in the random-phase approximation on r²SCAN's bands, its inverse range is 1.20 Å⁻¹.", "The search can still miss a lower structure. In 91 settled defects of a random sample, twelve further random starting structures at each charge that they held lowered the least energy at some Fermi level by over 0.1 eV in 11, in r²SCAN's first supercell. The median of those falls was 0.4 eV (17% of the gap), and the largest 1.9 eV. Counting unstable charges too, 27 of 424 states fell by over 0.1 eV. This record's values include no such further random structures.", "To scale any error here, 0.1 eV is 6.7% of this crystal's gap in HSE06. The tests and other runs of ours that the methods' notes cite mostly used earlier builds of the programs."], "on r²SCAN": ["Aligned by the mean electrostatic potential, HSE06's valence-band top lies 0.17 eV below r²SCAN's, and its conduction-band bottom 0.25 eV above r²SCAN's, whose gap is 1.06 eV with the supercell's settings. Unless it is said below, a deep level stays put while those edges move, so its depth changes by that edge's shift.", "With r²SCAN, VASP also relaxed the states that are stable or nearly so in a larger supercell, of 128 atoms whose images lie 16.0 Å apart, and corrected them likewise. That changed their energies by +0.01 eV at +2. In that cell they and the perfect crystal were last relaxed with four k-points in place of one, which by itself changed their energies by up to 0.01 eV. The results include those changes, while the structures are the first cell's. Any other charge takes the change of the nearest one that was repeated. Counting from the valence-band top, the first cell alone gave (+2/+1) shallow, about 0.026 eV from the conduction-band bottom by a hydrogen-like model; (+1/0) shallow, under 0.01 eV from the conduction-band bottom by a hydrogen-like model.", "The level (+2/+1) is shallow: no deeper state of its electron was found by a search that began in PBEsol, and a hydrogen-like model with a calculated band mass of 0.082 free-electron masses binds it by roughly 0.026 eV. The level (+1/0) is shallow: no deeper state of its electron was found by a search that began in PBEsol, and a hydrogen-like model with a calculated band mass of 0.082 free-electron masses binds it by under 0.01 eV.", "At a charge of +2, it has 4 Ga at 2.71 to 2.78 Å, where As had 4 Ga at 2.46 Å.", "These energies put the crystal 2 meV per atom above its competing phases of other formulas, which is within the functional's error, so it is taken as level with them, which narrows the chemical potentials' range or fixes them.", "No run was made at a negative charge, since the search stops where PBEsol shows no level of the defect's own for more electrons, so such a state isn't ruled out.", "Br₂ is taken as no richer than at 1000 K and 1 bar, and all else is at 0 K.", "The chemical potentials rest on energies at 0 K in r²SCAN, by our DFT code, of the elements, the host and any competing phases, each relaxed within its symmetry and searched for lower magnetic states in small cells. Those phases were picked from lists of known and predicted crystals by earlier calculations and learned potentials' estimates, so one may have been missed. Unmeasured cells that seem to be only the host with a little of the guest weren't counted.", "The potentials depend on a compound that is made of molecules, and is counted as a solid at 0 K. If it's a gas in a real growth, the defect's cost could differ by an eV or more."], "on HSE06": ["Our DFT code then relaxed the perfect cell and two of the defect's structures in HSE06, on the same lattice. The perfect cell's atoms hardly moved. The valence-band top and the gap of 1.48 eV are HSE06's by our DFT code for the crystal's own cell, whose atoms were relaxed likewise, but on a k-mesh and with its symmetry kept. That hardly changed the gap.", "A carrier is widely spread in the hybrid. Such an electron's level is less sure.", "At each structure's end our DFT code searched for a lower electronic state, with the net spin free. The atoms were held in that search, so it can miss a state that is lower only once they have moved. For the states that count it found none more than 0.03 eV lower.", "With r²SCAN, VASP also relaxed the states that are stable or nearly so in a larger supercell, of 128 atoms whose images lie 16.0 Å apart, and corrected them likewise. That changed their energies by +0.01 eV at +2. In that cell they and the perfect crystal were last relaxed with four k-points in place of one, which by itself changed their energies by up to 0.01 eV. HSE06 wasn't run in that cell, and its energies at those charges are given the same changes. Any other charge takes the change of the nearest one that was repeated.", "As the Fermi level rises through the gap, the defect's charge goes from +2 to +1, then 0. (+2/+1) lies 1.36 eV above the valence-band top and 0.13 eV below the conduction-band bottom. (+1/0) isn't settled: at a charge of 0, a further electron may well be held like the one before it, but this method can't show by how much. It isn't known whether the defect can turn negative.", "Counting from the valence-band top, the study from r²SCAN's energies, in the same gap, has (+2/+1) shallow, about 0.026 eV from the conduction-band bottom by a hydrogen-like model; (+1/0) shallow, under 0.01 eV from the conduction-band bottom by a hydrogen-like model.", "At a charge of +2, it has 4 Ga at 2.73 to 2.80 Å, where As had 4 Ga at 2.46 Å. At a charge of +1, with one unpaired electron and 31% of the atoms' spin on three Ga and one Br, it has 4 Ga at 2.74 Å, where As had 4 Ga at 2.46 Å.", "The defect's own relaxation in HSE06 gained 0.01 eV at +2 and 0.01 eV at +1. At a charge of +1 a carrier has a wide orbital, which in so small a cell gains up to 0.09 eV too much by exchange with itself, so it may be bound that much less."], "on DD-RSH-CAM": ["Our DFT code then relaxed the perfect cell and two of the defect's structures in DD-RSH-CAM, on the same lattice. The perfect cell's atoms moved by up to 0.01 Å, which gained 0.00 eV, and the defect's structures were given the same moves beforehand. The valence-band top and the gap of 1.71 eV are DD-RSH-CAM's by our DFT code for the crystal's own cell, whose atoms were relaxed likewise, but on a k-mesh and with its symmetry kept. That hardly changed the gap. DD-RSH-CAM's share of exact exchange falls from 100% at short range to 9% at long range, which is the inverse of the crystal's electronic permittivity, and is half way between at 0.4 Å.", "A carrier is widely spread in the hybrid. Such an electron's level is less sure.", "At each structure's end our DFT code searched for a lower electronic state, with the net spin free. The atoms were held in that search, so it can miss a state that is lower only once they have moved. For the states that count it found none more than 0.03 eV lower.", "With r²SCAN, VASP also relaxed the states that are stable or nearly so in a larger supercell, of 128 atoms whose images lie 16.0 Å apart, and corrected them likewise. That changed their energies by +0.01 eV at +2. In that cell they and the perfect crystal were last relaxed with four k-points in place of one, which by itself changed their energies by up to 0.01 eV. DD-RSH-CAM wasn't run in that cell, and its energies at those charges are given the same changes. Any other charge takes the change of the nearest one that was repeated.", "As the Fermi level rises through the gap, the defect's charge goes from +2 to +1, then 0. (+2/+1) lies 1.36 eV above the valence-band top and 0.35 eV below the conduction-band bottom. (+1/0) isn't settled: at a charge of 0, a further electron may well be held like the one before it, but this method can't show by how much. It isn't known whether the defect can turn negative.", "Counting from the valence-band top, the study from r²SCAN's energies, in HSE06's gap of 1.5 eV, has (+2/+1) shallow, about 0.026 eV from the conduction-band bottom by a hydrogen-like model; (+1/0) shallow, under 0.01 eV from the conduction-band bottom by a hydrogen-like model.", "At a charge of +2, it has 4 Ga at 2.72 to 2.78 Å, where As had 4 Ga at 2.46 Å. At a charge of +1, with one unpaired electron and 36% of the atoms' spin on four Ga and one Br, it has 4 Ga at 2.74 Å, where As had 4 Ga at 2.46 Å.", "The defect's own relaxation in DD-RSH-CAM gained 0.00 eV at +2 and 0.00 eV at +1. At a charge of +1 a carrier has a wide orbital, which in so small a cell gains up to 0.15 eV too much by exchange with itself, so it may be bound that much less.", "The following capture's numbers are only for information, and aren't settled, since a carrier has a wide orbital, which so small a cell confines. At a charge of +1 the defect can capture a hole from the valence-band top, which frees 1.36 eV. The atoms then move, by 0.9 amu^½ Å in mass-weighted distance, and give 0.05 eV to phonons, so the emission peaks at 1.31 eV. They relax too little within the cell for the phonons' energy to be told from noise, but by a classical estimate the band is 0.12 eV wide at half its height at 300 K. As it came, that energy is 26 meV, for a Huang–Rhys factor of 1.8, which is only for information. The two states' parabolas cross 9.1 eV up, which is the classical barrier to capture without light. Any error in DD-RSH-CAM's gap passes into these energies."]}, "run_times": ["HSE06 single point, with a search for lower states, in our DFT code (64 atoms): 180 s on 8 vCPUs (AMD EPYC).", "HSE06 relaxation, with a search for lower states, in our DFT code, 3 runs (64 atoms): 117 to 1,268 s each on 8 vCPUs (AMD EPYC, Intel Xeon).", "HSE06 band edges of the host in our DFT code, 2 runs (16 atoms): 17 to 40 s each on 16 vCPUs (AMD EPYC, Intel Xeon).", "HSE06 relaxation of the host's own cell in our DFT code (16 atoms): 37 s on 16 vCPUs (Intel Xeon).", "DD-RSH-CAM single point, with a search for lower states, in our DFT code, 2 runs (64 atoms): 259 to 324 s each on 8 vCPUs (AMD EPYC, Intel Xeon).", "DD-RSH-CAM relaxation, with a search for lower states, in our DFT code, 3 runs (64 atoms): 169 to 1,245 s each on 8 vCPUs (AMD EPYC, Intel Xeon).", "DD-RSH-CAM band edges of the host in our DFT code (16 atoms): 20 s on 16 vCPUs (AMD EPYC).", "DD-RSH-CAM relaxation of the host's own cell in our DFT code (16 atoms): 61 s on 8 vCPUs (AMD EPYC).", "DD-RSH-CAM band edges of the host in our DFT code (16 atoms): 48 s on 8 vCPUs (AMD EPYC).", "HSE06 single point of a reference in our DFT code, 2 runs (2 to 4 atoms): 9 to 28 s each on 8 vCPUs (AMD EPYC).", "r²SCAN single point, with a search for lower states, in our DFT code, 2 runs (64 atoms): 52 to 58 s each on 8 vCPUs (AMD EPYC, Intel Xeon).", "r²SCAN single point of a reference in our DFT code, 2 runs (2 to 4 atoms): 5 s each on 8 vCPUs (AMD EPYC, Intel Xeon)."]}